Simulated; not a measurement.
{"formula": "Na(NH3)2Br", "space_group": "C2/c", "property": "band gap", "method": {"name": "HSE06, without phonons or spin–orbit coupling, but for the values that name the coupling", "program": "dft"}, "notes": ["Coordinates of k are in the reciprocal axes of the conventional cell."], "values": {"band_gap_eV": 5.29, "gap_type": "indirect", "valence_top_at": "zone-boundary point k = (1, 0, 0)", "conduction_bottom_at": "Γ", "least_direct_gap_eV": 5.42, "least_direct_gap_at": "Γ", "band_gap_with_spin_orbit_eV": 5.27}, "structure": {"cell": {"a": 10.961, "b": 7.399, "c": 6.039, "beta": 102.9}, "sites": [["Na", "4e", 0, 0.1888, 0.25], ["N", "8f", 0.1805, 0.3852, 0.3086], ["H", "8f", 0.1384, 0.4935, 0.762], ["H", "8f", 0.2335, 0.4022, 0.468], ["H", "8f", 0.2569, 0.1377, 0.7897], ["Br", "4e", 0, 0.8027, 0.25]], "relaxed_in": "r²SCAN+rVV10", "starting_structure": "a calculated one from the Alexandria database"}, "ground_state": {"method": "r²SCAN+rVV10", "program": "dft", "energy_above_hull_meV_per_atom": 7, "band_gap_eV": 4.45, "magnetic_order": "none"}, "notes_on_the_results": {"notes": ["The gap with spin–orbit coupling is HSE06's, less the 0.02 eV that the coupling takes from the gap in r²SCAN on this structure."], "on_the_method": {"known_error": "In our tests on ten ionic halides to which it gave 4 to 6 eV, HSE06 was 1.1 to 2.6 eV narrower than the measured band gap."}}, "run_times": {"this_property": ["HSE06 single point with band energies (20 atoms, 3×3×3 k-mesh, bands at 6 k-points): 16 s on 16 vCPUs (Intel Xeon).", "r²SCAN single point (20 atoms, 48 k-points): 9 s on 4 vCPUs (Intel Xeon).", "r²SCAN single point (20 atoms, 180 k-points): 5 s on 16 vCPUs (AMD EPYC).", "r²SCAN single point with band energies (20 atoms, 48 k-points, bands at 106 k-points): 6 s on 16 vCPUs (Intel Xeon).", "r²SCAN single point with band energies, 2 runs (20 atoms, 48 k-points): 11 s (bands at 8 k-points) and 12 s (bands at 18 k-points) on 4 vCPUs (Intel Xeon).", "r²SCAN+SOC single point with band energies (20 atoms, 48 k-points, with a search for the band edges over many further k-points): 5 s on 16 vCPUs (AMD EPYC).", "Together these used 11 vCPU-minutes.", "Of these, the runs added for a study of the band edges with spin–orbit coupling (methods run: r²SCAN, r²SCAN+SOC) used 6.4 vCPU-minutes.", "A calculation may also rest on runs that weren't added for it."]}}